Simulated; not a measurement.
{"formula": "Y6AuC3", "space_group": "P2_1/m", "property": "a calculation that gave no result", "of": {"calculation": "the spins' linear response", "settings": {"transition": "Curie", "functional": "r2SCAN"}}, "method": {"name": "the spins' linear response, for the crystal as relaxed in r²SCAN", "program": "dft"}, "caution": "The crystal's structure or ground state is in some doubt; see the notes after the results.", "structure": {"cell": {"a": 10.849, "b": 3.654, "c": 11.392, "beta": 108.92}, "sites": [["Y", "2e", 0.0368, 0.25, 0.376], ["Y", "2e", 0.2543, 0.25, 0.6705], ["Y", "2e", 0.4422, 0.25, 0.2341], ["Y", "2e", 0.639, 0.25, 0.0525], ["Y", "2e", 0.6799, 0.25, 0.5674], ["Y", "2e", 0.8615, 0.25, 0.8687], ["Au", "2e", 0.1339, 0.25, 0.8912], ["C", "2e", 0.2363, 0.25, 0.2859], ["C", "2e", 0.4647, 0.25, 0.8532], ["C", "2e", 0.8464, 0.25, 0.467]], "relaxed_in": "r²SCAN", "starting_structure": "a calculated one from the Alexandria database"}, "ground_state": {"method": "r²SCAN", "program": "dft", "energy_above_hull_meV_per_atom": 50, "magnetic_order": "ferromagnetic"}, "notes_on_the_results": {"notes": ["The calculation in r²SCAN gave no ordering temperature. The response couldn't be completed, as happens where a moment dies on the finer mesh or the state is unstable, so there are no values.", "The remaining notes are on the crystal's structure and ground state.", "DFT often gives a metal weak moments that the real one lacks, so this one's may not be real."]}, "run_times": {"this_calculation": ["r²SCAN single point (20 atoms, 48 k-points, spin-polarised, light settings): 26 s on 16 vCPUs (Intel Xeon).", "r²SCAN single point with exchange couplings, stopped by an error (20 atoms, 270 k-points, spin-polarised): 2.9 h on 32 vCPUs (Intel Xeon).", "Together these used 94 vCPU-hours."]}}